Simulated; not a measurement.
{"formula": "MgNiGeO4", "space_group": "Imma", "property": "lattice thermal conductivity", "of": {"temperature_K": 300}, "method": {"name": "the phonons' Boltzmann equation with three-phonon, four-phonon and isotope scattering but none by spins, and wave-like tunnelling between branches, on forces from r²SCAN+U", "program": "The DFT code, phono3py 4.13 and FourPhonon 1.3, with our own scripts for the force constants", "known_error": "In our test of r²SCAN near 300 K on 44 crystals that are bonded in three dimensions, it lay typically 13% above single crystals' measured values and 50% above polycrystals', and one in ten was off by a factor of 2. None of those was a metal or a magnet, or held hydrogen."}, "notes": ["The conductivity is a mean over directions, for the perfect lattice as it is at 0 K, whether or not that survives to this temperature.", "The force constants were fitted to the forces in 50 randomly displaced supercells, with Born charges found by perturbation theory with PBEsol+U, on the crystal as relaxed in that, with a U of 6.2 eV on Ni.", "The forces are those of the antiferromagnetic state that was calculated, at 0 K. Heat that the spins carry is left out, and so is their scattering of phonons. That scattering would lower the lattice's part, above all where the spins are disordered. In our test at 300 K, MnF₂, MnO and MnTe, and NiO and Fe₂O₃ with a U, came out at 0.7 to 1.4 times their measured conductivities, but Cr₂O₃ at 3.4 times.", "The strongest bonds set the cubic forces' share, which says little of a loosely held atom.", "The carriers' medians are weighted by the heat that each mode carries, and that of the free path needn't be the product of the other two. These medians follow whichever modes still carry the heat, so more scattering can raise them.", "Branches are counted from the lowest at each wavevector.", "The phonons' mesh has 490 wavevectors, and a listed mode's share of the heat is that of all its equivalent wavevectors together. The modes nearest Γ also stand for the longer waves that the mesh misses, so their shares, and those of the lowest frequencies, depend on the mesh.", "Tunnelling between branches is in the conductivity, and is left out of the shares of the heat and of the medians.", "The crystal is taken as perfectly ordered, and any mixing of its elements on one kind of site, as in a solid solution, would usually lower the conductivity, and greatly if their masses differ widely.", "An element's sites are numbered in the order in which the structure lists them.", "The heat capacity and the diffusivity too are the vibrations' alone.", "Wavevectors q are in the reciprocal axes of the conventional cell.", "The remaining notes are on the crystal's structure and ground state.", "In our tests on oxides of divalent Mn or Ni, the gap in r²SCAN with a U was mostly too narrow, by up to 1.8 eV.", "r²SCAN+U can choose the wrong magnetic order, or give one to a crystal that really has none."], "structure": {"cell": {"a": 5.808, "b": 5.851, "c": 8.236}, "sites": [["Mg", "4a", 0, 0, 0], ["Ni", "4c", 0.25, 0.25, 0.25], ["Ge", "4e", 0, 0.25, 0.6227], ["O", "8h", 0, 0.0024, 0.749], ["O", "8i", 0.2488, 0.25, 0]], "relaxed_in": "r²SCAN+U (U = 2.4 eV on Ni)", "starting_structure": "a calculated one from the Alexandria database"}, "values": {"conductivity_W_per_m_K": 33, "conductivity_by_axis_W_per_m_K": {"a": 32, "b": 34, "c": 32}, "isotopically_pure_conductivity_W_per_m_K": 34, "conductivity_in_100_nm_grains_W_per_m_K": 14, "conductivity_by_axis_within_one_100_nm_grain_W_per_m_K": {"a": 13, "b": 16, "c": 13}, "frequency_below_which_heat_is_carried_in_100_nm_grains_cm-1": {"50%": 130, "90%": 300}, "percent_of_heat_by_the_lowest_three_branches_in_100_nm_grains": 70, "lattice_thermal_diffusivity_mm2_per_s": 11, "isochoric_heat_capacity_MJ_per_m3_K": 3.01, "heat_carriers": {"median_free_path_nm": 140, "median_speed_km_per_s": 4.3, "median_lifetime_ps": 36, "percent_of_heat_capacity_that_carries_half_the_heat": 0.68}, "frequency_below_which_heat_is_carried_cm-1": {"50%": 88, "90%": 193}, "percent_of_heat_by_frequency_cm-1": {"0 to 50": 19, "50 to 100": 38, "100 to 150": 27, "150 to 200": 6, "200 to 250": 3, "250 to 300": 2, "over 300": 4}, "percent_of_heat_by_branch": {"1": 23, "2": 40, "3": 23, "4": 2, "5": 1, "6": 1, "7 to 42": 10}, "modes_that_carry_the_most_heat": [{"branch": 2, "at": "q = (1/7, 1/7, 1/5)", "equivalent_wavevectors": 8, "frequency_cm-1": 64, "speed_km_per_s": 4.5, "lifetime_ps": 88, "percent_of_heat": 3.7}, {"branch": 2, "at": "q = (1/7, 0, 0)", "equivalent_wavevectors": 2, "frequency_cm-1": 38, "speed_km_per_s": 4.6, "lifetime_ps": 250, "percent_of_heat": 3.6}, {"branch": 2, "at": "q = (0, 0, 1/5)", "equivalent_wavevectors": 2, "frequency_cm-1": 37, "speed_km_per_s": 4.6, "lifetime_ps": 250, "percent_of_heat": 3.5}, {"branch": 1, "at": "q = (0, 0, 1/5)", "equivalent_wavevectors": 2, "frequency_cm-1": 37, "speed_km_per_s": 4.5, "lifetime_ps": 230, "percent_of_heat": 3.2}, {"branch": 2, "at": "q = (0, 1/7, 0)", "equivalent_wavevectors": 2, "frequency_cm-1": 37, "speed_km_per_s": 4.5, "lifetime_ps": 220, "percent_of_heat": 3.1}, {"branch": 2, "at": "q = (1/7, 1/7, 0)", "equivalent_wavevectors": 4, "frequency_cm-1": 52, "speed_km_per_s": 4.4, "lifetime_ps": 130, "percent_of_heat": 3.1}, {"branch": 1, "at": "q = (1/7, 1/7, 0)", "equivalent_wavevectors": 4, "frequency_cm-1": 52, "speed_km_per_s": 4.4, "lifetime_ps": 130, "percent_of_heat": 3.1}, {"branch": 3, "at": "q = (1/7, 0, 0)", "equivalent_wavevectors": 2, "frequency_cm-1": 64, "speed_km_per_s": 7.6, "lifetime_ps": 73, "percent_of_heat": 3.0}], "heat_capacity_weighted_anharmonic_linewidth_percent_of_frequency": 0.86, "cubic_forces_at_classical_thermal_displacements_percent_of_harmonic": 16, "four_phonon_percent_of_heat_carrying_phonons_scattering": 3, "tunnelling_percent_of_conductivity": 2}, "ground_state": {"method": "r²SCAN+U", "program": "dft", "energy_above_hull_meV_per_atom": 0, "magnetic_order": "antiferromagnetic"}, "notes_on_the_results": {"notes": ["The conductivity would be 3% higher without four-phonon scattering, and unchanged in the relaxation-time approximation.", "Our own correction for the longest sound waves, which phono3py's mesh samples poorly, gives 17% of the conductivity.", "The grains' walls are taken to scatter every phonon. The conductivity in grains includes 0.51 W/(m K) of tunnelling, which was calculated again with the walls' scattering added to the modes' widths. The values by axis within one grain include tunnelling.", "By the fitted force constants, the lowest optical mode at Γ is 180 cm⁻¹, moving the atoms mostly along b, with 79% of its kinetic energy on Ni and 12% on Mg; and the lowest mode of the waves that double the cell, at q = (1/2, 0, 1/2), is 129 cm⁻¹, with 43% of its kinetic energy on Ge, 38% on Ni and 19% on O (10% on O2). A mode can be low because its atoms are heavy, so these shares needn't show which atom is held most loosely.", "A separate calculation of its harmonic spectrum, by frozen waves, found no imaginary mode at its own wavevectors."]}, "run_times": {"this_property": ["Drawing of randomly displaced supercells: 3 s on 4 vCPUs (AMD EPYC).", "r²SCAN+U single point, 54 runs (spin-polarised): from 11 s (84 atoms, 4 k-points) to 99 s (140 atoms, 6 k-points) on 16 vCPUs, summing to 33 min.", "PBEsol+U single point (28 atoms, 36 k-points, spin-polarised): 19 s on 4 vCPUs (Intel Xeon).", "PBEsol+U single point (28 atoms, 150 k-points, spin-polarised): 11 s on 16 vCPUs (AMD EPYC).", "PBEsol+U relaxation (28 atoms, 36 k-points, spin-polarised, 5 steps): 9 s on 16 vCPUs (AMD EPYC).", "PBEsol+U single point with band energies, 2 runs (28 atoms, 150 k-points, spin-polarised): 11 s (bands at 4 k-points) and 24 s (bands at 72 k-points) on 16 vCPUs (AMD EPYC).", "PBEsol+U DFPT permittivity and Born charges with their ground state (28 atoms, 72 k-points, further k-points of its own for the field's response, spin-polarised): 74 s on 16 vCPUs (AMD EPYC).", "phono3py and FourPhonon, phonon Boltzmann transport with three-phonon scattering and randomly sampled four-phonon processes, after a fit of force constants to given forces (14 atoms, 490 three-phonon q-points): 3.6 min on 16 vCPUs (AMD EPYC).", "Together these used 10 vCPU-hours."]}}